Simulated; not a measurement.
{"formula": "SrZn11", "space_group": "I4_1/amd", "property": "vacancy", "of": {"defect": "Zn vacancy", "site": ["Zn", "4b", 0, 0.25, 0.375], "charge": 0}, "method": {"name": "r²SCAN supercell, relaxed in a fixed cell", "program": "dft", "known_error": "In 25 pure metals the vacancy's energy was 0.3 eV from the measured one on average and up to 1.1 eV off; no alloy or metallic compound was checked, and of magnetic compounds only two oxides, whose O vacancies were 0.3 and 0.9 eV too high."}, "notes": ["It is in a supercell of 72 atoms that repeats every 10.6 Å.", "Its cell was run without spin, so no moment was looked for.", "In the compound the chemical potential of Zn is at most its element's, and wherever it is lower, the vacancy costs less by as much.", "An element's sites are numbered in the order in which the structure lists them."], "structure": {"origin_choice": 2, "cell": {"a": 10.594, "c": 6.801}, "sites": [["Sr", "4a", 0, 0.75, 0.125], ["Zn", "4b", 0, 0.25, 0.375], ["Zn", "8d", 0, 0, 0.5], ["Zn", "32i", 0.1231, 0.0431, 0.1817]], "relaxed_in": "r²SCAN", "starting_structure": "a measured one from the Crystallography Open Database"}, "values": {"formation_energy_with_its_atom_put_in_its_element_eV": 0.74, "the_same_with_no_atom_moved_eV": 0.8, "element_as": "hcp Zn (space group P6_3/mmc)", "change_of_net_moment_muB": null}, "ground_state": {"method": "r²SCAN", "program": "dft", "energy_above_hull_meV_per_atom": 16, "magnetic_order": "none"}, "notes_on_the_results": {"notes": ["Of the sites that DFT relaxed, the cheapest is Zn1. The energy with no atom moved is rough, since it adds the gain by relaxing as found on the relaxation's coarser k-points.", "Relaxing moves the nearest atoms: 12 Zn by 0.01 Å inwards on average.", "The final run's finer k-points raised the vacancy's energy by 0.17 eV, which is included. A learned potential (PET-OMat) gave DFT its first guesses, and found no other low minimum by pushing the atoms around this vacancy. Also relaxed: Zn3, 0.11 eV higher (its largest move is Zn's 0.11 Å); Zn2, 0.29 eV higher (its largest move is Zn's 0.14 Å). Part of that comparison is only on the relaxation's coarser k-points."]}, "run_times": {"this_property": ["The learned potential PET-OMat, relaxations of a supercell with a vacancy (71 atoms, 3 defect positions): 39 s on 16 vCPUs (Intel Xeon).", "r²SCAN relaxation in a fixed cell, 4 runs (16 k-points, 4 steps): from 20 s to 82 s (both of those: 71 atoms) on 16 vCPUs, summing to 3.2 min.", "r²SCAN single point (24 atoms, 441 k-points): 91 s on 16 vCPUs (AMD EPYC).", "r²SCAN single point, 4 runs: from 14 s (24 atoms, 48 k-points) to 2.7 min (71 atoms, 16 k-points) on 4 vCPUs, summing to 5.4 min.", "r²SCAN single point, 2 runs (71 atoms, 147 k-points): 2.4 to 10 min each on 16 vCPUs (Intel Xeon).", "Together these used 5.1 vCPU-hours.", "Its runs, timed or not, include those on the perfect crystal, but not any shared ones behind its element's energy."]}}